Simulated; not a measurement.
{"series": "Loss of NMe2 from B(NMe2)ₙH₃₋ₙ as a radical, in the gas", "what_changes": "the number of NMe2 ligands, n", "about": "These values are gathered from the members' own records, and the series may have further members that aren't given here. A pair of members is compared in the methods that have both. The methods disagree on it if two put it in opposite orders, each by more than any stated margin, and it's otherwise too close to tell if one is within that margin. Signs are counted likewise. A percentage is null where the mean size is within the margin. Agreement between methods doesn't show that they're right.", "quantities": [{"quantity": "the reaction's enthalpy at 298 K, in kJ/mol", "methods_and_checks": ["Single points, in Gaussian bases, on PBE0-D3(BJ) structures, with shared vibrational and spin–orbit terms. CCSD(T) is in a triple-zeta basis, with MP2's correction to quadruple zeta. A member may never have been made. The check that follows covers only the members that are marked as within it. On 36 measured main-group bond enthalpies (nearly all to H, halogens or alkyls, and none of them to Ga or In), ωB97M-V is off by a mean of 10 kJ/mol (3.1%), and passes the marks that were set beforehand."], "members": [{"member": "BH2(NMe2)", "ωB97M-V": 559.2, "PBE0-D3(BJ)": 542.0, "r²SCAN-D4": 523.4, "ωB97M(2)": 561.6, "CCSD(T)": 553.9}, {"member": "BH(NMe2)2", "ωB97M-V": 475.0, "PBE0-D3(BJ)": 453.2, "r²SCAN-D4": 432.2, "ωB97M(2)": 474.5, "CCSD(T)": 468.7}], "agreement": {"margin": 4.0, "all methods": {"on_each_member's_sign": {"agree": 2, "disagree": 0}, "on_each_pair's_order": {"agree": 1, "disagree": 0}}, "PBE0-D3(BJ) against ωB97M-V": {"on_each_member's_sign": {"agree": 2, "disagree": 0}, "on_each_pair's_order": {"agree": 1, "disagree": 0}, "mean_difference": -19.5, "mean_absolute_difference_as_percent_of_the_mean_size": 3.8, "mean_absolute_difference_in_changes_between_members_as_percent_of_their_mean_size": 5.5}, "r²SCAN-D4 against ωB97M-V": {"on_each_member's_sign": {"agree": 2, "disagree": 0}, "on_each_pair's_order": {"agree": 1, "disagree": 0}, "mean_difference": -39.3, "mean_absolute_difference_as_percent_of_the_mean_size": 7.6, "mean_absolute_difference_in_changes_between_members_as_percent_of_their_mean_size": 8.3}, "ωB97M(2) against ωB97M-V": {"on_each_member's_sign": {"agree": 2, "disagree": 0}, "on_each_pair's_order": {"agree": 1, "disagree": 0}, "mean_difference": 0.95, "mean_absolute_difference_as_percent_of_the_mean_size": 0.3, "mean_absolute_difference_in_changes_between_members_as_percent_of_their_mean_size": 3.4}, "CCSD(T) against ωB97M-V": {"on_each_member's_sign": {"agree": 2, "disagree": 0}, "on_each_pair's_order": {"agree": 1, "disagree": 0}, "mean_difference": -5.8, "mean_absolute_difference_as_percent_of_the_mean_size": 1.1, "mean_absolute_difference_in_changes_between_members_as_percent_of_their_mean_size": 1.2}}}, {"quantity": "the length of the bond that breaks, in Å", "methods_and_checks": ["Relaxed in PBE0-D3(BJ), in the DFT code. On 33 measured gas-phase bond lengths, PBE0-D3(BJ) is off by a mean of 0.009 Å (0.5%), and passes the marks that were set beforehand."], "members": [{"member": "BH2(NMe2)", "PBE0-D3(BJ)": 1.384}, {"member": "BH(NMe2)2", "PBE0-D3(BJ)": 1.416}]}]}